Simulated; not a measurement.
{"formula": "CsPb2MnCl8", "space_group": "P-1", "property": "relaxed structure and formation energy", "method": {"name": "r²SCAN+U+rVV10 (U = 1.7 eV on Mn)", "program": "dft", "known_error": "On oxides and halides with a U in our tests, it missed measured formation enthalpies by 0.03 eV per atom and volumes by 2% on average. Its competing phases and elements may have used any of our builds. Put on one zero, their energies agreed within 0.13 meV per atom in nine of ten, but about one magnetic run in fifty ended in another state."}, "notes": ["A learned potential took the relaxation's first steps, and DFT finished it. No distortion of lower symmetry was looked for, except any that an order of spins or orbitals brings, so the crystal may be unstable against one.", "The values with spin–orbit coupling rest on a further run, with no atom moved and the spins started along c. All the others leave it out. In our tests on four compounds of Pb, formation energies lay 0.12 eV per atom below measured enthalpies on average without the coupling, and 0.03 below with it.", "The hull is built from a list of measured and predicted phases of these elements, in the same method. Most of those were relaxed by a learned potential and then loosely by DFT, which in a few left the potential's cell as it was.", "The energies of the metals with a U, and of O₂, F₂ and Cl₂, each have a shift that is fitted to measured formation enthalpies.", "A label such as Cl1 counts that element's sites, in the structure's order.", "The formation energy is relative to bcc Cs, fcc Pb, Mn's fitted energy and Cl₂'s fitted energy.", "Our list of phases has no other structure of this formula, so none was compared.", "Its gap is called direct or indirect in the zone of the magnetic cell, which is twice as large as the crystal's primitive cell and folds its bands.", "In our tests on five chlorides and bromides, the gap in r²SCAN with a U was up to 1.5 eV too narrow.", "r²SCAN+U+rVV10 can choose the wrong magnetic order, or give one to a crystal that really has none."], "caution": "Some of these results are doubtful; see the notes after them.", "structure": {"cell": {"a": 6.544, "b": 6.564, "c": 8.525, "alpha": 110.08, "beta": 89.42, "gamma": 91.87}, "sites": [["Cs", "1a", 0, 0, 0], ["Pb", "2i", 0.4567, 0.4471, 0.7397], ["Mn", "1g", 0, 0.5, 0.5], ["Cl", "2i", 0.0379, 0.4129, 0.7765], ["Cl", "2i", 0.2439, 0.2487, 0.3791], ["Cl", "2i", 0.2507, 0.7695, 0.5997], ["Cl", "2i", 0.4858, 0.7779, 0.041]], "relaxed_in": "r²SCAN+U+rVV10 (U = 1.7 eV on Mn)", "before_relaxation": {"source": "a calculated one from the Alexandria database", "space_group": "P-1", "cell": {"a": 6.777, "b": 7.108, "c": 8.552, "alpha": 107.19, "beta": 91.02, "gamma": 90.56}, "sites": [["Cs", "1a", 0, 0, 0], ["Pb", "2i", 0.4519, 0.4578, 0.7452], ["Mn", "1g", 0, 0.5, 0.5], ["Cl", "2i", 0.0565, 0.4123, 0.7789], ["Cl", "2i", 0.2368, 0.2755, 0.3829], ["Cl", "2i", 0.2416, 0.7406, 0.588], ["Cl", "2i", 0.4791, 0.7647, 0.0308]]}}, "values": {"formation_energy_eV_per_atom": -1.498, "energy_above_hull_meV_per_atom": 40, "band_gap_eV": 1.04, "gap_is_direct": false, "least_direct_gap_eV": 1.07, "density_g_per_cm3": 4.28, "volume_Å3_per_atom": 28.64, "magnetic_order": "antiferromagnetic", "kind_of_order_is_decided_in_this_method": true, "net_moment_μB_per_formula_unit": 0.0, "formation_energy_with_spin_orbit_eV_per_atom": -1.448, "band_gap_with_spin_orbit_eV": 1.05, "dimensions_of_bonding": 3, "is_polar": false, "nearest_neighbours_Å": {"Mn–Cl": 2.3, "Pb–Cl": 2.74, "Cs–Cl": 3.46}, "neighbours": {"Cs": "12 Cl at 3.46 to 3.81 Å", "Pb": "7 Cl at 2.74 to 3.36 Å [1 more Cl at 3.84 Å]", "Mn": "6 Cl (2 at 2.30, 2 at 2.31 and 2 at 2.63 Å) [MnCl₆ octahedron, uneven bonds]", "Cl1": "1 Mn at 2.63 Å, 1 Pb at 2.77 Å (Mn–Cl–Pb 87°) and 2 Cs at 3.68 and 3.81 Å", "Cl2 and Cl3": "1 Mn at 2.30 to 2.31 Å, 2 Pb at 3.11 to 3.36 Å and 1 Cs at 3.46 to 3.62 Å", "Cl4": "2 Pb at 2.74 and 2.79 Å (102° apart) and 2 Cs at 3.61 and 3.68 Å"}, "shortest_distances_of_other_pairs_Å": {"Pb–Mn": 3.73}, "lowest_mixture_of_other_formulas": [{"formula": "PbCl2", "space_group": "Pnma", "share_of_atoms": 0.5, "formation_energy_eV_per_atom": -1.389, "structure_is_from": "the Materials Project"}, {"formula": "Cs2MnCl6", "space_group": "Fm-3m", "share_of_atoms": 0.375, "formation_energy_eV_per_atom": -1.705, "structure_is_from": "the Materials Project"}, {"formula": "MnCl2", "space_group": "R-3m", "share_of_atoms": 0.125, "formation_energy_eV_per_atom": -1.635, "structure_is_from": "the Materials Project"}], "energy_above_that_mixture_meV_per_atom": 40}, "notes_on_the_results": {"notes": ["Through its 7 Cl, Pb shares faces with 1 Pb and 1 Mn, and edges with 1 Pb and 1 Mn. Through its 6 Cl, Mn shares faces with 2 Pb, and edges with 2 Pb. That count leaves out Cs.", "Occupations of the d shells' natural orbitals, out of 1 for each spin, with U = 1.7 eV on Mn: Mn, majority 1.00 × 3, 0.99, 0.60 and minority 0.25, 0.15, 0.07, 0.05 × 2.", "The electrons with a U may settle in several states, and this is the lowest that a search found in this cell."]}, "run_times": {"relaxation_and_ground_state": ["The learned potential PET-OMat, first guess at the structure, which DFT may not use (12 atoms): 9 s on 4 vCPUs (AMD EPYC).", "r²SCAN+U+rVV10 single point, 26 runs (spin-polarised): from 6 s (12 atoms, 24 k-points) to 54 s (24 atoms, 36 k-points, light settings) on 16 vCPUs (Intel Xeon), summing to 9.4 min.", "r²SCAN+U+rVV10 search for the lowest filling of the orbitals (12 atoms, 8 k-points, spin-polarised, light settings): 45 s on 4 vCPUs (Intel Xeon).", "r²SCAN+U+rVV10 search for the lowest filling of the orbitals (24 atoms, 8 k-points, spin-polarised, light settings): 32 s on 16 vCPUs (Intel Xeon).", "r²SCAN+U+rVV10 relaxation, 2 runs (12 atoms, spin-polarised): 42 s (48 k-points, 10 steps) and 43 s (72 k-points, 2 steps) on 16 vCPUs (Intel Xeon).", "r²SCAN+U+rVV10 single point with band energies, 4 runs (24 atoms, spin-polarised): from 49 s (12 k-points, bands at 12 k-points) to 1.7 min (60 k-points, bands at 44 k-points) on 16 vCPUs (Intel Xeon), summing to 4.6 min.", "r²SCAN+U+rVV10+SOC single point with band energies (24 atoms, 12 k-points, bands at 12 k-points): 45 s on 16 vCPUs (Intel Xeon).", "Together these used 4.5 vCPU-hours."]}}